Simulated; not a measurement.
{"formula": "Li4Mg2HgGa", "space_group": "P-4m2", "property": "orbital make-up of the electronic states", "method": {"name": "r²SCAN, with Löwdin's projections of the states", "program": "our DFT code", "known_error": "In our tests on 61 crystals, our DFT code and VASP agreed within 0.05 eV on a centre and 1 point on a share nine times in ten, but another choice of orbitals often changes a share by 10 to 60% of itself, and typically moves a centre by 0.1 eV, or by 0.3 for an early metal's d and 0.7 for a metal's p."}, "notes": ["Our DFT code projects the states on free atoms' orbitals, made orthogonal by Löwdin's method, and our own script averages over energy, so counts and shares are approximate.", "A shell's centre is the mean energy of the middle 80% of its filled states, over all its element's atoms, and its marks are the means around their 10% and 90% points. Its count includes its share of the bonds, so a formally empty shell has one too.", "Energies are from the Fermi level, and states are counted down to −17 eV. A shell may have gaps between its marks, so its centre is a mean and needn't be a level. Weight in a distant band can pull a mark far out, and the centre too.", "Densities of states are of both spins, and are converged to about 5%, except beside narrow peaks and in dips. Those at the Fermi level are averaged over about 0.1 eV, so beside a steep edge they take in its tail.", "These states are calculated without spin–orbit coupling, which would split Hg 5d."], "caution": "Some of these results are doubtful; see the notes after them.", "structure": {"cell": {"a": 4.633, "c": 6.589}, "sites": [["Li", "1a", 0, 0, 0], ["Li", "1c", 0.5, 0.5, 0.5], ["Li", "2g", 0, 0.5, 0.2576], ["Mg", "2g", 0, 0.5, 0.7414], ["Hg", "1b", 0.5, 0.5, 0], ["Ga", "1d", 0, 0, 0.5]], "relaxed_in": "r²SCAN", "starting_structure": "a calculated one from the Open Quantum Materials Database"}, "values": {"filled_shells": {"Hg 5d": {"electrons_per_atom": 9.9, "centre_eV": -7.66, "lower_mark_eV": -7.8, "upper_mark_eV": -7.6}, "Ga 4s": {"electrons_per_atom": 1.6, "centre_eV": -5.91, "lower_mark_eV": -7.3, "upper_mark_eV": -2.0}, "Ga 4p": {"electrons_per_atom": 3.6, "centre_eV": -1.7, "lower_mark_eV": -3.2, "upper_mark_eV": -0.4}}, "states_at_the_fermi_level_per_eV_per_atom": 0.29, "mean_states_per_eV_per_atom_in_ranges_from_the_fermi_level": {"−1.5 to 0 eV": 0.37, "−0.3 to 0 eV": 0.33, "0 to 0.3 eV": 0.28, "0 to 1.5 eV": 0.22}, "shares_at_the_fermi_level_percent": {"Ga 4p": 37, "Ga 4s": 2, "the rest": 61}, "states_at_the_fermi_level_per_eV_per_atom_of_its_element": {"Hg 5d": 0.007, "Ga 4s": 0.051, "Ga 4p": 0.86}}, "ground_state": {"method": "r²SCAN", "program": "our DFT code", "energy_above_hull_meV_per_atom": 7, "magnetic_order": "none"}, "notes_on_the_results": {"notes": ["Within 1.5 eV of the Fermi level the density of states, per eV and atom and averaged over about 0.1 eV, is highest (0.42) at −0.90 eV. It stays above half of that from −2.18 to +0.72 eV, which reaches beyond those 1.5 eV. Within 1.5 eV of the Fermi level it is lowest (0.16) at the upper end of that range.", "The rest of the states lies in shells that aren't named, such as most elements' outer s, or in no orbital, as between the atoms. At the Fermi level it is so large that the named shells are a poor description. Most metals' empty p shells aren't projected on, so their neighbours' counts and shares take in part of that weight."]}, "run_times": {"this_property": ["Our DFT code, r²SCAN single point with density of states (8 atoms, 384 k-points, 1,960-point k-mesh for the density of states): 11 s on 16 vCPUs (AMD EPYC)."]}}